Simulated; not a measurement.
{"series": "The ions of RhClₙ(NH2), in the gas", "what_changes": "the number of Cl ligands, n", "about": "These values are gathered from the members' own records, and the series may have further members that aren't given here. A pair of members is compared in the methods that have both. The methods disagree on it if two put it in opposite orders, each by more than any stated margin, and it's otherwise too close to tell if one is within that margin. Signs are counted likewise. A percentage is null where the mean size is within the margin. Agreement between methods doesn't show that they're right.", "quantities": [{"quantity": "the vertical ionisation energy, in eV", "methods_and_checks": ["Single points in PySCF, in a triple-zeta basis with diffuse functions (quadruple zeta for CCSD(T)), on ωB97X-D3(BJ) structures, with a shared spin–orbit shift and, unless the value is vertical, zero-point energy. A member may never have been made. The check that follows covers only the members that are marked as within it. On 24 measured vertical ionisation energies of transition metals' compounds (d⁰ and d¹⁰ halides and oxides, metallocenes and two carbonyls), ωB97M-V is off by a mean of 0.22 eV (2.3%), which passes the limit of 5% that was set beforehand, as do its trends."], "members": [{"member": "Rh(NH2)", "ωB97M-V": 7.51, "PBE0-D3(BJ)": 7.4, "r²SCAN-D4": 7.4, "B2GP-PLYP-D3(BJ)": 7.48, "CCSD(T)": 7.5}, {"member": "RhCl(NH2)", "note": "The methods disagree on the spin of RhCl(NH2): the quartet is lower in PBE0-D3(BJ) and r²SCAN-D4, by up to 0.05 eV. The relaxed RhCl(NH2) is taken as the doublet in every method. In the reference determinant of CCSD(T), RhCl(NH2)⁺ at the neutral's structure is a mixture of spins (⟨S²⟩ is 2.40, against 2.00 for a pure triplet), which makes CCSD(T) and B2GP-PLYP-D3(BJ) less sure.", "ωB97M-V": 9.02, "PBE0-D3(BJ)": 8.79, "r²SCAN-D4": 8.55, "B2GP-PLYP-D3(BJ)": 9.27, "CCSD(T)": 8.91}, {"member": "RhCl2(NH2)", "note": "The methods disagree on the spin of RhCl2(NH2): the triplet is lower in ωB97M-V, by up to 0.02 eV. The relaxed RhCl2(NH2) is taken as the singlet in every method. In the reference determinant of B2GP-PLYP-D3(BJ), RhCl2(NH2)⁺ at the neutral's structure is a mixture of spins (⟨S²⟩ is 1.09, against 0.75 for a pure doublet), which makes B2GP-PLYP-D3(BJ) less sure. Its own record has more doubts.", "ωB97M-V": 9.35, "PBE0-D3(BJ)": 9.08, "r²SCAN-D4": 8.74, "B2GP-PLYP-D3(BJ)": 9.53, "CCSD(T)": 9.33}], "agreement": {"margin": 0.05, "all methods": {"on_each_member's_sign": {"agree": 3, "disagree": 0}, "on_each_pair's_order": {"agree": 3, "disagree": 0}}, "PBE0-D3(BJ) against ωB97M-V": {"on_each_member's_sign": {"agree": 3, "disagree": 0}, "on_each_pair's_order": {"agree": 3, "disagree": 0}, "mean_difference": -0.203, "mean_absolute_difference_as_percent_of_the_mean_size": 2.4, "mean_absolute_difference_in_changes_between_members_as_percent_of_their_mean_size": 8.7}, "r²SCAN-D4 against ωB97M-V": {"on_each_member's_sign": {"agree": 3, "disagree": 0}, "on_each_pair's_order": {"agree": 3, "disagree": 0}, "mean_difference": -0.397, "mean_absolute_difference_as_percent_of_the_mean_size": 4.6, "mean_absolute_difference_in_changes_between_members_as_percent_of_their_mean_size": 27.2}, "B2GP-PLYP-D3(BJ) against ωB97M-V": {"on_each_member's_sign": {"agree": 3, "disagree": 0}, "on_each_pair's_order": {"agree": 3, "disagree": 0}, "mean_difference": 0.133, "mean_absolute_difference_as_percent_of_the_mean_size": 1.8, "mean_absolute_difference_in_changes_between_members_as_percent_of_their_mean_size": 15.2}, "CCSD(T) against ωB97M-V": {"on_each_member's_sign": {"agree": 3, "disagree": 0}, "on_each_pair's_order": {"agree": 3, "disagree": 0}, "mean_difference": -0.0467, "mean_absolute_difference_as_percent_of_the_mean_size": 0.5, "mean_absolute_difference_in_changes_between_members_as_percent_of_their_mean_size": 5.4}}}, {"quantity": "the adiabatic ionisation energy, in eV", "methods_and_checks": ["Single points in PySCF, in a triple-zeta basis with diffuse functions (quadruple zeta for CCSD(T)), on ωB97X-D3(BJ) structures, with a shared spin–orbit shift and, unless the value is vertical, zero-point energy. A member may never have been made. Each ion has the lowest form that any start reached. Other isomers weren't searched for, and may lie lower. The check that follows covers only the members that are marked as within it. On 23 measured adiabatic ionisation energies of transition metals' compounds (small oxides, carbonyls, Cp compounds and three monofluorides), ωB97M-V is off by a mean of 0.22 eV (2.9%), which passes the limit of 5% that was set beforehand, as do its trends."], "members": [{"member": "Rh(NH2)", "ωB97M-V": 7.52, "PBE0-D3(BJ)": 7.41, "r²SCAN-D4": 7.42, "B2GP-PLYP-D3(BJ)": 7.5, "CCSD(T)": 7.52}, {"member": "RhCl(NH2)", "note": "The methods disagree on the spin of RhCl(NH2): the quartet is lower in PBE0-D3(BJ) and r²SCAN-D4, by up to 0.05 eV. The relaxed RhCl(NH2) is taken as the doublet in every method.", "ωB97M-V": 8.8, "PBE0-D3(BJ)": 8.59, "r²SCAN-D4": 8.41, "B2GP-PLYP-D3(BJ)": 8.84, "CCSD(T)": 8.71}, {"member": "RhCl2(NH2)", "note": "The methods disagree on the spin of RhCl2(NH2): the triplet is lower in ωB97M-V, by up to 0.02 eV. The relaxed RhCl2(NH2) is taken as the singlet in every method. In the reference determinant of CCSD(T), RhCl2(NH2)⁺ is a mixture of spins (⟨S²⟩ is 0.91, against 0.75 for a pure doublet), which makes CCSD(T) less sure.", "ωB97M-V": 9.27, "PBE0-D3(BJ)": 9.0, "r²SCAN-D4": 8.69, "B2GP-PLYP-D3(BJ)": 9.05, "CCSD(T)": 9.13}], "agreement": {"margin": 0.05, "all methods": {"on_each_member's_sign": {"agree": 3, "disagree": 0}, "on_each_pair's_order": {"agree": 3, "disagree": 0}}, "PBE0-D3(BJ) against ωB97M-V": {"on_each_member's_sign": {"agree": 3, "disagree": 0}, "on_each_pair's_order": {"agree": 3, "disagree": 0}, "mean_difference": -0.197, "mean_absolute_difference_as_percent_of_the_mean_size": 2.3, "mean_absolute_difference_in_changes_between_members_as_percent_of_their_mean_size": 9.1}, "r²SCAN-D4 against ωB97M-V": {"on_each_member's_sign": {"agree": 3, "disagree": 0}, "on_each_pair's_order": {"agree": 3, "disagree": 0}, "mean_difference": -0.357, "mean_absolute_difference_as_percent_of_the_mean_size": 4.2, "mean_absolute_difference_in_changes_between_members_as_percent_of_their_mean_size": 27.4}, "B2GP-PLYP-D3(BJ) against ωB97M-V": {"on_each_member's_sign": {"agree": 3, "disagree": 0}, "on_each_pair's_order": {"agree": 3, "disagree": 0}, "mean_difference": -0.0667, "mean_absolute_difference_as_percent_of_the_mean_size": 1.1, "mean_absolute_difference_in_changes_between_members_as_percent_of_their_mean_size": 14.9}, "CCSD(T) against ωB97M-V": {"on_each_member's_sign": {"agree": 3, "disagree": 0}, "on_each_pair's_order": {"agree": 3, "disagree": 0}, "mean_difference": -0.0767, "mean_absolute_difference_as_percent_of_the_mean_size": 0.9, "mean_absolute_difference_in_changes_between_members_as_percent_of_their_mean_size": 8.0}}}, {"quantity": "the adiabatic electron affinity, in eV", "methods_and_checks": ["Single points in PySCF, in a triple-zeta basis with diffuse functions (quadruple zeta for CCSD(T)), on ωB97X-D3(BJ) structures, with a shared spin–orbit shift and, unless the value is vertical, zero-point energy. A member may never have been made. Each ion has the lowest form that any start reached. Other isomers weren't searched for, and may lie lower. The check that follows covers only the members that are marked as within it. On 36 measured adiabatic electron affinities of transition metals' compounds (mostly oxides and carbonyls, with only two halides), ωB97M-V is off by a mean of 0.20 eV (9.8%), which passes the limit of 12% that was set beforehand, as do its trends."], "members": [{"member": "Rh(NH2)", "note": "In ωB97M-V, Rh(NH2)⁻ is a mixture of spins (⟨S²⟩ is 0.96, against 0.75 for a pure doublet), and no energy is corrected for that.", "ωB97M-V": 0.68, "PBE0-D3(BJ)": 0.74, "r²SCAN-D4": 0.86, "B2GP-PLYP-D3(BJ)": 0.69, "CCSD(T)": 0.92}, {"member": "RhCl(NH2)", "note": "The methods disagree on the spin of RhCl(NH2): the quartet is lower in PBE0-D3(BJ) and r²SCAN-D4, by up to 0.05 eV. The relaxed RhCl(NH2) is taken as the doublet in every method.", "ωB97M-V": 2.41, "PBE0-D3(BJ)": 2.32, "r²SCAN-D4": 2.33, "B2GP-PLYP-D3(BJ)": 2.41, "CCSD(T)": 2.43}, {"member": "RhCl2(NH2)", "note": "The methods disagree on the spin of RhCl2(NH2): the triplet is lower in ωB97M-V, by up to 0.02 eV. The relaxed RhCl2(NH2) is taken as the singlet in every method.", "ωB97M-V": 3.28, "PBE0-D3(BJ)": 2.98, "r²SCAN-D4": 2.82, "B2GP-PLYP-D3(BJ)": 2.83, "CCSD(T)": 3.01}], "agreement": {"margin": 0.05, "all methods": {"on_each_member's_sign": {"agree": 3, "disagree": 0}, "on_each_pair's_order": {"agree": 3, "disagree": 0}}, "PBE0-D3(BJ) against ωB97M-V": {"on_each_member's_sign": {"agree": 3, "disagree": 0}, "on_each_pair's_order": {"agree": 3, "disagree": 0}, "mean_difference": -0.11, "mean_absolute_difference_as_percent_of_the_mean_size": 7.1, "mean_absolute_difference_in_changes_between_members_as_percent_of_their_mean_size": 13.8}, "r²SCAN-D4 against ωB97M-V": {"on_each_member's_sign": {"agree": 3, "disagree": 0}, "on_each_pair's_order": {"agree": 3, "disagree": 0}, "mean_difference": -0.12, "mean_absolute_difference_as_percent_of_the_mean_size": 11.3, "mean_absolute_difference_in_changes_between_members_as_percent_of_their_mean_size": 24.6}, "B2GP-PLYP-D3(BJ) against ωB97M-V": {"on_each_member's_sign": {"agree": 3, "disagree": 0}, "on_each_pair's_order": {"agree": 3, "disagree": 0}, "mean_difference": -0.147, "mean_absolute_difference_as_percent_of_the_mean_size": 7.2, "mean_absolute_difference_in_changes_between_members_as_percent_of_their_mean_size": 17.7}, "CCSD(T) against ωB97M-V": {"on_each_member's_sign": {"agree": 3, "disagree": 0}, "on_each_pair's_order": {"agree": 3, "disagree": 0}, "mean_difference": -0.00333, "mean_absolute_difference_as_percent_of_the_mean_size": 8.3, "mean_absolute_difference_in_changes_between_members_as_percent_of_their_mean_size": 19.6}}}, {"quantity": "the peak of the total cross section for ionisation by electrons, in Å²", "methods_and_checks": ["The binary-encounter-Bethe (BEB) model, on PySCF's Hartree–Fock orbitals with its threshold moved to DFT's ionisation energy, or on G₀W₀'s levels from ωB97X-D3(BJ). Both have core potentials beyond Ne. On 1 measured peak cross section of a transition metal's compound, BEB on Hartree–Fock's levels is off by 0.30 Å² (2.0%), but that is too few to judge."], "members": [{"member": "Rh(NH2)", "BEB on Hartree–Fock's levels": 9.27, "BEB on G₀W₀'s levels": 11.5}, {"member": "RhCl(NH2)", "note": "The methods disagree on the spin of RhCl(NH2): the quartet is lower in PBE0-D3(BJ) and r²SCAN-D4, by up to 0.05 eV. The relaxed RhCl(NH2) is taken as the doublet in every method.", "BEB on Hartree–Fock's levels": 11.1, "BEB on G₀W₀'s levels": 13.1}, {"member": "RhCl2(NH2)", "note": "The methods disagree on the spin of RhCl2(NH2): the triplet is lower in ωB97M-V, by up to 0.02 eV. The relaxed RhCl2(NH2) is taken as the singlet in every method.", "BEB on Hartree–Fock's levels": 13.3, "BEB on G₀W₀'s levels": 15.9}], "agreement": {"BEB on G₀W₀'s levels against BEB on Hartree–Fock's levels": {"on_each_member's_sign": {"agree": 3, "disagree": 0}, "on_each_pair's_order": {"agree": 3, "disagree": 0}, "mean_difference": 2.28, "mean_absolute_difference_as_percent_of_the_mean_size": 20.3, "mean_absolute_difference_in_changes_between_members_as_percent_of_their_mean_size": 14.9}}}, {"quantity": "the mean static electronic polarisability, in Å³", "methods_and_checks": ["ωB97M-V without its VV10 term, in PySCF, with all electrons in x2c-TZVPPall and diffuse functions. The polarisability is the electronic part alone, from the dipole in small static fields. The check that follows covers only the members that are marked as within it. On 16 measured polarisabilities (of hydrides, halides, three metallocenes and OsO4), ωB97M-V is off by a mean of 0.31 Å³ (3.6%), which passes the limit of 6% that was set beforehand, as do its trends."], "members": [{"member": "Rh(NH2)", "ωB97M-V": 6.98}, {"member": "RhCl(NH2)", "note": "The methods disagree on the spin of RhCl(NH2): the quartet is lower in PBE0-D3(BJ) and r²SCAN-D4, by up to 0.05 eV. The relaxed RhCl(NH2) is taken as the doublet in every method.", "ωB97M-V": 9.33}, {"member": "RhCl2(NH2)", "note": "The methods disagree on the spin of RhCl2(NH2): the triplet is lower in ωB97M-V, by up to 0.02 eV. The relaxed RhCl2(NH2) is taken as the singlet in every method.", "ωB97M-V": 11.9}]}]}